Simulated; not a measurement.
{"formula": "C2H6BaN8O4", "space_group": "C2/c", "property": "band gap", "method": {"name": "HSE06, without phonons or spin–orbit coupling, but for the values that name the coupling", "program": "dft"}, "notes": ["Coordinates of k are in the reciprocal axes of the conventional cell."], "values": {"band_gap_eV": 5.16, "gap_type": "indirect", "valence_top_at": "Γ", "conduction_bottom_at": "zone-boundary point k = (1, 0, 0)", "least_direct_gap_eV": 5.2, "least_direct_gap_at": "Γ", "band_gap_with_spin_orbit_eV": 5.16}, "structure": {"cell": {"a": 15.451, "b": 6.156, "c": 9.143, "beta": 107.06}, "sites": [["Ba", "4e", 0, 0.1416, 0.25], ["C", "8f", 0.1931, 0.4619, 0.8533], ["O", "8f", 0.0101, 0.2451, 0.5673], ["O", "8f", 0.1077, 0.4836, 0.8116], ["N", "8f", 0.1644, 0.0228, 0.0072], ["N", "8f", 0.1678, 0.0971, 0.1413], ["N", "8f", 0.2461, 0.387, 0.7707], ["N", "8f", 0.25, 0.4878, 0.4921], ["H", "8f", 0.044, 0.3188, 0.9234], ["H", "8f", 0.0578, 0.3279, 0.6411], ["H", "8f", 0.2377, 0.4333, 0.5944]], "relaxed_in": "r²SCAN+rVV10", "starting_structure": "a measured one from the Crystallography Open Database"}, "ground_state": {"method": "r²SCAN+rVV10", "program": "dft", "energy_above_hull_meV_per_atom": 204, "band_gap_eV": 4.07, "magnetic_order": "none"}, "notes_on_the_results": {"notes": ["Spin–orbit coupling doesn't change the gap in r²SCAN on this structure, and so is taken not to change HSE06's."], "on_the_method": {"known_error": "In our tests on crystals other than halides to which it gave 4 to 6 eV, HSE06 missed 14 measured band gaps by 0.4 eV on average, nearly always too narrow, and 28 edges of absorption by as much, either way."}}, "run_times": {"this_property": ["HSE06 single point with band energies (42 atoms, 15 k-points, bands at 5 k-points): 33 s on 16 vCPUs (AMD EPYC).", "r²SCAN single point, 2 runs (42 atoms): 9 s (30 k-points) and 13 s (96 k-points) on 16 vCPUs (AMD EPYC).", "r²SCAN single point with band energies, 2 runs (42 atoms, 30 k-points): 9 s (bands at 10 k-points) and 17 s (bands at 58 k-points) on 16 vCPUs (AMD EPYC).", "r²SCAN+SOC single point with band energies (42 atoms, 30 k-points, with a search for the band edges over many further k-points): 22 s on 16 vCPUs (AMD EPYC).", "Together these used 27 vCPU-minutes.", "Of these, the runs added for a study of the band edges with spin–orbit coupling (methods run: r²SCAN, r²SCAN+SOC) used 19 vCPU-minutes.", "A calculation may also rest on runs that weren't added for it."]}}